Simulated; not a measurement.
{"formula": "Ca3Mn2Ge3O12", "space_group": "I4_1/a", "property": "relaxed structure and formation energy", "method": {"name": "r²SCAN+U (U = 1.7 eV on Mn)", "program": "dft", "known_error": "On oxides and halides with a U in our tests, it missed measured formation enthalpies by 0.03 eV per atom and volumes by 1% on average. Its competing phases and elements may have used any of our builds. Put on one zero, their energies agreed within 0.13 meV per atom in nine of ten, but about one magnetic run in fifty ended in another state."}, "notes": ["A learned potential took the relaxation's first steps, and DFT finished it. No distortion of lower symmetry was looked for, except any that an order of spins or orbitals brings, so the crystal may be unstable against one.", "The hull is built from a list of measured and predicted phases of these elements, in the same method. Most of those were relaxed by a learned potential and then loosely by DFT, which in a few left the potential's cell as it was.", "The energies of the metals with a U, and of O₂, F₂ and Cl₂, each have a shift that is fitted to measured formation enthalpies.", "A label such as Ca1 counts that element's sites, in the structure's order.", "The formation energy is relative to fcc Ca, Mn's fitted energy, diamond Ge and O₂'s fitted energy.", "Our list of phases has no other structure of this formula, so none was compared.", "In our tests on oxides, the gap in r²SCAN with a U missed measured ones by 0.5 eV on average, and was about as often too wide as too narrow.", "r²SCAN+U can choose the wrong magnetic order, or give one to a crystal that really has none."], "caution": "Some of these results are doubtful; see the notes after them.", "values": {"formation_energy_eV_per_atom": -2.505, "energy_above_hull_meV_per_atom": 0, "band_gap_eV": 1.36, "gap_is_direct": true, "least_direct_gap_eV": 1.36, "density_g_per_cm3": 4.53, "volume_Å3_per_atom": 11.74, "magnetic_order": "antiferromagnetic", "kind_of_order_is_decided_in_this_method": true, "net_moment_μB_per_formula_unit": 0.0, "dimensions_of_bonding": 3, "is_polar": false, "nearest_neighbours_Å": {"Ge–O": 1.74, "Mn–O": 1.92, "Ca–O": 2.34}, "neighbours": {"Ca1 and Ca2": "8 O at 2.34 to 2.58 Å", "Mn1 and Mn2": "6 O at 1.92 to 2.17 Å [MnO₆ octahedron, uneven bonds, angles 86 to 94°]", "Ge1, Ge2 and Ge3": "4 O at 1.74 to 1.79 Å [GeO₄ tetrahedron, angles 100 to 115°]", "O1, O2, O3, O4 and O6": "1 Ge at 1.74 to 1.78 Å, 1 Mn at 1.94 to 2.17 Å and 2 Ca at 2.34 to 2.58 Å", "O5": "1 Ge at 1.79 Å, 1 Mn at 1.92 Å (Ge–O–Mn 133°) and 2 Ca at 2.44 and 2.58 Å"}, "shortest_distances_of_other_pairs_Å": {"Ca–Ge": 3.06, "Mn–Ge": 3.36, "Ca–Mn": 3.41, "Ca–Ca": 3.76, "Ge–Ge": 3.77}, "lowest_mixture_of_other_formulas": [{"formula": "CaGeO3", "space_group": "I4_1/a", "share_of_atoms": 0.714, "formation_energy_eV_per_atom": -2.624, "structure_is_from": "the Materials Project"}, {"formula": "CaMn7O12", "space_group": "Im-3", "share_of_atoms": 0.143, "formation_energy_eV_per_atom": -2.162, "structure_is_from": "the Materials Project"}, {"formula": "Mn7GeO12", "space_group": "I4_1/acd", "share_of_atoms": 0.143, "formation_energy_eV_per_atom": -2.026, "structure_is_from": "the Materials Project"}], "energy_above_that_mixture_meV_per_atom": -32}, "measured": ["Measured at an unlisted temperature: a = 12.310 Å and c = 12.328 Å (Heinemann and Miletich, American Mineralogist 85, 993, 2000; COD 9002384). The relaxed volume is 0.5% larger. In the measured cell, the relaxed fractional coordinates put every atom within 0.05 Å of its measured place.", "Measured on Ca3Mn2Ge3O12 (garnet, Ia-3d): density 4.54 g/cm³ (X-ray density).", "Measured: volume 11.68 Å³/atom (diffraction)."], "structure": {"origin_choice": 2, "cell": {"a": 12.323, "c": 12.368}, "sites": [["Ca", "8e", 0, 0.25, 0.3722], ["Ca", "16f", 0.1251, 0.0027, 0.7503], ["Mn", "8c", 0, 0, 0], ["Mn", "8d", 0, 0, 0.5], ["Ge", "4a", 0, 0.25, 0.125], ["Ge", "4b", 0, 0.25, 0.625], ["Ge", "16f", 0.1251, 0.4962, 0.7583], ["O", "16f", 0.0321, 0.4459, 0.8564], ["O", "16f", 0.0357, 0.0501, 0.3377], ["O", "16f", 0.0482, 0.1492, 0.0358], ["O", "16f", 0.0521, 0.3467, 0.5326], ["O", "16f", 0.1438, 0.0373, 0.5455], ["O", "16f", 0.1623, 0.4696, 0.0599]], "relaxed_in": "r²SCAN+U (U = 1.7 eV on Mn)", "before_relaxation": {"source": "a measured one from the Crystallography Open Database", "space_group": "I4_1/a", "origin_choice": 2, "cell": {"a": 12.31, "c": 12.328}, "sites": [["Ca", "8e", 0, 0.25, 0.3728], ["Ca", "16f", 0.1251, 0.0023, 0.7504], ["Mn", "8c", 0, 0, 0], ["Mn", "8d", 0, 0, 0.5], ["Ge", "4a", 0, 0.25, 0.125], ["Ge", "4b", 0, 0.25, 0.625], ["Ge", "16f", 0.1252, 0.4968, 0.7567], ["O", "16f", 0.0319, 0.4473, 0.8548], ["O", "16f", 0.0352, 0.0499, 0.3399], ["O", "16f", 0.0482, 0.1497, 0.0358], ["O", "16f", 0.0522, 0.3471, 0.5334], ["O", "16f", 0.1442, 0.0372, 0.5462], ["O", "16f", 0.1601, 0.4689, 0.0569]]}}, "notes_on_the_results": {"notes": ["Through its 8 O, each Ca shares edges with 4 Ca, 4 Mn and 2 Ge, and corners with 4 Ge. Through its 6 O, each Mn shares edges with 6 Ca, and corners with 6 Ge. Through its 4 O, each Ge shares edges with 2 Ca, and corners with 4 Ca and 4 Mn.", "The relaxed crystal is itself among the listed phases, one from the Materials Project, and the Materials Project or the COD lists a sample in its space group.", "Occupations of the d shells' natural orbitals, out of 1 for each spin, with U = 1.7 eV on Mn: Mn1, majority 1.00 × 2, 0.99, 0.98, 0.43 and minority 0.23, 0.15, 0.08, 0.06, 0.05; Mn2, majority 1.00 × 2, 0.99, 0.98, 0.43 and minority 0.23, 0.15, 0.08, 0.07, 0.05.", "The electrons with a U may settle in several states, and this is the lowest that a search found in this cell.", "The band gap is direct, at Γ. The conduction bands are as low at the zone-boundary point k = (0, 0, 1), to within 0.01 eV. Here k is in the reciprocal axes of the conventional cell."]}, "run_times": {"relaxation_and_ground_state": ["The learned potential PET-OMat, first guess at the structure, which DFT may not use (80 atoms): 12 s on 4 vCPUs (AMD EPYC).", "r²SCAN+U single point, 3 runs (80 atoms, spin-polarised): from 19 s (16 k-points) to 1.7 min (45 k-points) on 16 vCPUs (AMD EPYC), summing to 2.7 min.", "r²SCAN+U single point, 2 runs (80 atoms, spin-polarised): 4 s (16 k-points) and 6 s (45 k-points) on one H100 GPU.", "r²SCAN+U single point, 2 runs (80 atoms, 2×2×2 k-mesh, spin-polarised, light settings): 56 s each on 4 vCPUs.", "r²SCAN+U search for the lowest filling of the orbitals, 2 runs (80 atoms, 4 k-points, spin-polarised, light settings): 2.8 to 4.3 min each on 4 vCPUs (Intel Xeon).", "r²SCAN+U relaxation (80 atoms, 16 k-points, spin-polarised, 9 steps): 1.8 min on 16 vCPUs (AMD EPYC).", "r²SCAN+U relaxation (80 atoms, 45 k-points, spin-polarised, 6 steps): 12 s on one H100 GPU.", "r²SCAN+U single point, 43 runs (spin-polarised): from 21 s (80 atoms, 16 k-points, light settings) to 1.9 min (80 atoms, 45 k-points) on 16 vCPUs (AMD EPYC), summing to 32 min.", "r²SCAN+U single point with band energies, 2 runs (80 atoms, 45 k-points, spin-polarised): 81 s (bands at 10 k-points) and 3.2 min (bands at 25 k-points) on 16 vCPUs.", "Together these used 12 vCPU-hours and 22 s of an H100."]}}